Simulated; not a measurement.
{"property": "adsorption energy beyond DFT", "adsorbate": "F", "adsorbate_name": "fluorine atom", "adsorbate_formula": "F", "surface": "Mo(110), with half a layer of O in threefold hollows (2×1)", "series": ["Adsorption of single atoms on Mo(110), with half a layer of O in threefold hollows (2×1), changing the element", "Adsorption of the radicals CH3, NH2, OH and F on Mo(110), with half a layer of O in threefold hollows (2×1), changing the element", "Adsorption of F on metals with adsorbed O, changing the metal, with its usual cover of O", "Adsorption of F on the metals, nitrides and oxides that meet in selective deposition, changing the surface"], "definition": "The energy of the slab with one adsorbate, less those of the relaxed clean slab and the free adsorbate, so that a negative one means binding. It has no zero-point, thermal or spin–orbit term.", "slab": "The slab was cut from the bulk crystal, with 4 atomic layers. The lowest 2 are held at the bulk's places. Its cell has 64 Mo and 8 O, and one adsorbate on one side, which is 0.89 per nm².", "structures": "A value beyond DFT is from single points on r²SCAN+rVV10's lattice and structures, and not at its own minimum. The structure with the adsorbate is the lowest found in which it stays whole, from poses that learned potentials proposed. It is bonded to 3 Mo of the surface, in a hollow with no atom of the next layer beneath it.", "methods": {"RPA": "Exact exchange and the RPA's correlation on PBEsol's orbitals, with PAW, cutoffs of 570 eV for the orbitals and 200 eV for the response, and the DFT code's own corrections for that cutoff and for the mesh. It takes the whole slab, without spin, in a cell 22 Å high, with a shifted 2×2 mesh, and the free adsorbate in a box, spin-polarised, with 1 unpaired electron. The slab has Fermi–Dirac smearing of 0.1 eV.", "the functionals": "Plane-wave PAW DFT, with a dipole correction and Gaussian smearing of 0.2 eV, extrapolated to none. r²SCAN+rVV10 relaxed the slabs at a cutoff of 570 eV with a Γ-centred 3×3 mesh. rev-vdW-DF2, vdW-DF2 and RPBE each relaxed the lowest structure and its references again, with no search of its own (so a looser form may be lower in it) and with the slab scaled to its own lattice, at 510 eV (570 for vdW-DF2). The free adsorbate is in a box, at Γ with 0.01 eV of smearing. The DFT code's cutoffs are the middle of a smooth edge, and its single points have its search for lower electronic states. The slab's runs have no spin, and that with the adsorbate was tested for a magnetic state."}, "known_errors": {"beyond DFT": "This sort of face and adsorbate is unchecked against measurements. Against 14 measured energies of H, O, I, CH₃, CO and NO on late transition metals, RPA erred by 0.12 eV (6%) on average, which met our marks; r²SCAN+rVV10 erred by 0.54 eV (27%) in the same cases. In tests of convergence alone, a finer mesh or a higher response cutoff moved the RPA by 0.01 eV (1%) on average.", "the functionals": "This sort of face wasn't checked against measurements. On others r²SCAN+rVV10 mostly bound small adsorbates too strongly, with mean errors of 23% for atoms, radicals and CO on bare metals, 31% for other molecules there and 41% on bare conducting compounds. Against the RPA on its own structures, on Cu, Ru, Mo and TiN, r²SCAN+rVV10 bound molecules more strongly by 0.42 eV on average (44%, in 38 cases), and atoms and radicals by 0.45 eV (12%, in 17). rev-vdW-DF2 did so by 21% and 13%. In 70 random cases, two searches that were at least as thorough as this one differed by over 0.05 eV in five (by up to 1.2 eV, or about 50%), and in a sixth only one of them found a minimum with the molecule whole. So a lower structure is missed in a few per cent or more. In 25 cases, 1.3 to 2 times the area moved the energy by 0.02 eV on average (1%), and 0.19 at most. On ten metallic faces two more held layers moved CO's and O's energies by 0.06 eV on average (2%), and by 0.13 at most."}, "notes": ["The pattern of O is borrowed from W(110)."], "adsorption_energy_eV": {"RPA": -4.13, "r²SCAN+rVV10": -4.9, "rev-vdW-DF2": -4.92, "vdW-DF2": -4.62, "RPBE": -4.37}, "agreement": "All the methods agree on the sign.", "structure": {"about": "In Å, from the slab's nearest atom, with z along the outward normal.", "cell_ang": [[10.891, 0.0, 0.0], [-3.63, 10.268, 0.0], [0.0, 0.0, 25.0]], "adsorbate": ["F -1.18 0.92 1.48"], "nearest_atoms_of_the_slab": ["Mo 0.00 0.00 0.00", "Mo -2.67 -0.03 0.02", "Mo -0.99 2.69 0.00", "O 1.43 0.90 1.14", "O -4.07 0.94 1.13", "O 0.50 3.49 1.15", "Mo -3.59 2.56 0.00", "O -3.15 -1.67 1.15", "Mo -1.75 1.29 -2.22", "Mo 1.90 2.52 0.02", "Mo -1.74 -2.60 0.03"]}, "run_times": ["the RPA on PBEsol's orbitals, in the DFT code, 2 runs (72 to 73 atoms): 186 to 193 s each on one H200.", "the RPA on PBEsol's orbitals, in the DFT code (1 atoms): 12 s on one H100."]}